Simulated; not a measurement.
{"reaction": "[Ru(OH)₄(H₂O)₂] + H₂O₂ ⇌ [Ru(HO₂)(OH)₃(H₂O)₂] + H₂O", "what": "Exchange of hydroxide, oxide or water for H₂O₂, to give Ru(IV) with 1 × peroxide, at a net charge of 0", "ligand": {"name": "peroxide", "as_a_neutral_molecule": "H₂O₂", "SMILES_without_its_movable_protons,_and_with_its_donors_numbered": "[O-:1][O-:2]"}, "about": "An equilibrium in water at 25 °C and infinite dilution, of the sort that decides what wet etches, cleans and polishes dissolve and keep in solution. A complex here has one central atom, and is given in its lowest form found, with whatever number of bound waters that has. Ions and ligands are crossed to fill series, so many of these species would really precipitate, polymerise or react further, or form too slowly to be seen, and none of that is considered.", "series": ["Exchange of hydroxide, oxide or water for H₂O₂, to give M(IV) with 1 × peroxide, at a net charge of 0", "Exchange of hydroxide, oxide or water for L, with a charge of 0, to give Ru(IV) with 1 × L, at a net charge of 0", "Exchange of hydroxide, oxide or water for H₂O₂, to give Ru(IV) with n × peroxide, at a net charge of 0", "Exchange of hydroxide, oxide or water for H₂O₂, to give Ru(IV) with 1 × peroxide, at a net charge of q"], "method": {"solvent": "There are two models of the water, both inside a continuum. The fuller one gives each solute 12 explicit outer waters, beyond any that are bound to its centre. The other has no outer waters. The continuum has no hydrogen bonds, and hydrates small or highly charged ions too weakly, so without outer waters a reaction that neutralises charge is often too favourable by many powers of ten.", "structures": "The learned potential OrbMol-v2, with a cheap continuum and corrections from DFT, searched the number of bound waters, the donors, the protons' places, the shape and the conformation. The lowest forms were then relaxed in B3LYP-D4 by PySCF, in C-PCM water with SMD's radii, with def2-SVP on H to F, def2-TZVP on heavier atoms (less the main groups' f functions), and diffuse functions on N, chalcogens and halogens. They were ranked by their free energy in ωB97M-V, the main method, less 8 kJ/mol for each bound water, which is our estimate of its gain from outer waters. The lowest was given outer waters, as were any close second and any likely form with one or two more bound waters, which may last only among outer ones. The lowest of those was then taken, by that method and the potential's vibrations, or by DFT's own where those were in doubt. It's used in every method. The model with no outer waters uses the form from which that cluster was begun, which needn't be its own lowest. Except under its clusters, a species is described below as it is with no outer waters.", "outer_waters": "The learned potential searched about 250 arrangements of the outer waters on that form, and B3LYP-D4 relaxed the whole of the likeliest cluster in which the solute keeps its protons and ligands. Its vibrations are from one-sided differences of DFT's forces, less the potential's estimate of their anharmonic error. A solute X has the chemical potential of X(H₂O)₁₂, less that of (H₂O)₁₂ at a twelfth of the liquid's concentration. One minimum so stands for the liquid's many arrangements. Bound waters may come off as it relaxes, which leaves more than 12 outer ones, and those further ones are subtracted at water's own chemical potential. The solute's conformation isn't searched again among the waters, so it may keep an inner hydrogen bond that they would really open. A free ligand, or an ion with only water's ligands, usually has the mean of two or three independent searches. Any CCSD(T) value with outer waters is ωB97M-V's, plus what CCSD(T) changes in the reaction without them, in which each proton is for this counted as H₃O⁺ less H₂O. There is none if a species has another form among the waters.", "free_energies": "All methods share the terms for nuclear motion: a rigid rotor with B3LYP-D4's unscaled harmonic vibrations, from differences of its forces, with Grimme's free-rotor entropy for modes under about 100 cm⁻¹. Small imaginary wavenumbers, which waters' nearly free turns often give, count as real. The terms include the spin's multiplicity and the symmetry number, which for a complex and its clusters is that of its donors on the nearest ideal polyhedron, halved if it's chiral and its ligand isn't. A linear complex has the whole molecule's, if that is larger. Other forms, conformers and orbital degeneracy aren't counted. Solutes are at 1 mol/L, and water is the pure liquid.", "energies": "Final energies are single points by PySCF, in the def2-TZVPD basis with density fitting, in SMD's continuum of water at 25 °C, with SMD18's radii for Br and I and at least 2 Å for each metal. Elements past Kr have def2's scalar-relativistic core potentials, and there is no other relativity, no spin–orbit coupling and no counterpoise correction. The second continuum is C-PCM, with 1.2 times the van der Waals radii (1.32 Å for H, and at least 2.4 Å for metals) and no surface tensions. The values in a vacuum are on the same structures. There most ions with two or more negative charges don't bind their last electrons, which only the basis holds in. Open shells are unrestricted. Several fillings of the centre's open shell were tried where its levels lie close.", "water": "With outer waters, a water molecule's chemical potential is the step from (H₂O)₁₂ to (H₂O)₁₃, by the means of about 16 searches of each. Without them, it's that of one molecule in the continuum, at 55.34 mol/L.", "properties": "Charges, spins and Wiberg's bond orders are of ωB97M-V's orbitals in SMD, in intrinsic atomic orbitals that are built on the free atoms' Hartree–Fock orbitals. The frontier levels are that calculation's too, where the lowest empty one is often a diffuse state, and the dipole is about the centre of mass.", "tests": "Of 464 species that were searched again with twice the starts, 13 came out over 14 kJ/mol lower with outer waters, which is 2.5 powers of ten in a constant, and 13 as much higher. The largest fall was 25 kJ/mol. Of 925 searches of outer waters on ions that had several, 1 ended over 25 kJ/mol above their middle one, or the lower of two. Such a stray is left out, but wouldn't be noticed in a complex with a ligand, which nearly always has only one. In 189 reactions with no outer waters, ωB97M-V/def2-QZVPPD was 2.9 kJ/mol from the main method on average (4.2% of their free energies' mean size). In 189 reactions with no outer waters, ωB97M-V by Psi4 was 0.9 kJ/mol from the main method on average (1.3% of their free energies' mean size).", "runs": "The runs below include those on rival forms, whose warnings needn't apply to the forms that are used."}, "results": [{"model": "with 12 outer waters", "equation": "[Ru(OH)₄(H₂O)₂] + H₂O₂ ⇌ [Ru(HO₂)(OH)₃(H₂O)₂] + H₂O", "known_error": "We found too few measured constants of this sort to check it. As a rough guide, this is the check of our binding constants. Against 553 binding constants that were measured, or follow from measured constants, ωB97M-V's values with 12 outer waters were 2.5 powers of ten off on average (50% of their mean size), with a mean error of +1.8.", "scatter": "Independent searches of one solute's outer waters scatter by about 6 kJ/mol, which here is a standard deviation of about 1.4 in the value.", "log₁₀ K of exchange": {"ωB97M-V": 1.4, "PBE0-D3(BJ)": 2.6, "r²SCAN-D4": 3.4}, "agreement": "The 3 methods agree in sign, and span 2.0, or 143% of ωB97M-V's value. They share the structures and the model of the water, whose errors aren't in that spread."}, {"model": "with no outer waters", "equation": "[Ru(OH)₄(H₂O)₂] + H₂O₂ ⇌ [Ru(HO₂)(OH)₃(H₂O)₂] + H₂O", "known_error": "We found too few measured constants of this sort to check it. As a rough guide, this is the check of our binding constants. Against 553 binding constants that were measured, or follow from measured constants, ωB97M-V's values with no outer waters were 9.3 powers of ten off on average (185% of their mean size), with a mean error of +9.3.", "log₁₀ K of exchange": {"ωB97M-V": 4.3, "PBE0-D3(BJ)": 5.0, "r²SCAN-D4": 6.9, "LC-ωPBE-D3(BJ)": 4.0}, "agreement": "The 4 methods agree in sign, and span 2.9, or 67% of ωB97M-V's value. They share the structures and the model of the water, whose errors aren't in that spread.", "in_another_continuum": {"ωB97M-V in C-PCM": 4.8}}], "free_energy's_parts_kJ_per_mol": {"ωB97M-V energy in a vacuum": -45.9, "ωB97M-V SMD solvation": 11.5, "B3LYP-D4 nuclear motion, with spin and symmetry": 10.0, "total with no outer waters": -24.4, "ωB97M-V change to the model with outer waters": 16.6, "total with 12 outer waters": -7.8}, "species": [{"species": "[Ru(OH)₄(H₂O)₂]", "spin": "triplet", "spins_tried": ["triplet", "singlet"], "ωB97M-V_⟨S²⟩": 2.009, "coordination_number": 6, "shape": "octahedral", "opposite_each_other": ["H₂O and OH", "H₂O and OH", "OH and OH"], "bonds_to_the_centre": [{"donor": "OH", "B3LYP-D4_lengths_Å": [1.929, 1.934, 1.95, 1.952], "ωB97M-V_bond_orders": [0.72, 0.7, 0.64, 0.62]}, {"donor": "H₂O", "B3LYP-D4_lengths_Å": [2.162, 2.179], "ωB97M-V_bond_orders": [0.24, 0.23]}], "ωB97M-V_charges_e": {"Ru": 1.66, "OH, on average": -0.5, "H₂O, on average": 0.17}, "ωB97M-V_spin_on_the_centre": 1.62, "most_positive_proton": {"on": "O", "ωB97M-V_charge_e": 0.441, "B3LYP-D4_bond_length_Å": 0.972}, "ωB97M-V_levels_eV": {"highest filled": -9.593, "lowest empty": -0.676}, "ωB97M-V_dipole_D": 7.55, "ωB97M-V_SMD_solvation_energy_kJ_per_mol": -168.4, "B3LYP-D4_zero_point_energy_kJ_per_mol": 272.6, "symmetry_number": 2, "searched": {"relaxations by the learned potential": 660, "constitutions ranked by DFT": 35, "forms that DFT began to relax": 18}, "other_forms": [{"form": "[Ru(OH)₄(H₂O)]", "spin": "singlet", "shape": "trigonal bipyramidal", "donors": {"OH": 4, "H₂O": 1}, "free_energy_above_it_with_no_outer_waters_kJ_per_mol": {"ωB97M-V": -3.7, "PBE0-D3(BJ)": -0.7, "r²SCAN-D4": 13.5, "LC-ωPBE-D3(BJ)": 5.0}}, {"form": "[Ru(OH)₄(H₂O)₂]", "spin": "singlet", "shape": "octahedral", "donors": {"OH": 4, "H₂O": 2}, "free_energy_above_it_with_no_outer_waters_kJ_per_mol": {"ωB97M-V": 23.1, "PBE0-D3(BJ)": 33.4, "r²SCAN-D4": 35.5, "LC-ωPBE-D3(BJ)": 38.4}}], "forms_compared_with_outer_waters": {"about": "Each is from its own search, and as DFT left it. Their free energies are by ωB97M-V and the learned potential's vibrations, and are unsure by about 10 kJ/mol. ", "forms": [{"form": "[Ru(OH)₄(H₂O)₂]", "spin": "triplet", "shape": "octahedral", "donors": {"OH": 4, "H₂O": 2}, "free_energy_kJ_per_mol": 0}, {"form": "[Ru(OH)₄(H₂O)]", "spin": "singlet", "shape": "trigonal bipyramidal", "donors": {"OH": 4, "H₂O": 1}, "free_energy_kJ_per_mol": 35}]}, "its_clusters_with_outer_waters": [{"hydrogen_bonds_given_to_the_outer_waters": 7, "hydrogen_bonds_taken_from_them": 6, "ωB97M-V_charge_on_them_e": -0.02, "B3LYP-D4_bonds_to_the_centre_Å": {"OH": [1.943, 1.949, 1.969, 1.976], "H₂O": [2.1, 2.101]}, "ωB97M-V_chemical_potential_less_that_with_no_outer_waters_kJ_per_mol": -36.6}, {"hydrogen_bonds_given_to_the_outer_waters": 7, "hydrogen_bonds_taken_from_them": 7, "ωB97M-V_charge_on_them_e": -0.07, "B3LYP-D4_bonds_to_the_centre_Å": {"OH": [1.931, 1.963, 1.969, 1.979], "H₂O": [2.084, 2.101]}, "ωB97M-V_chemical_potential_less_that_with_no_outer_waters_kJ_per_mol": -42.4}]}, {"species": "H₂O₂", "spin": "singlet", "the_ligands'_movable_protons_are_on": {"O": 2}, "most_positive_proton": {"on": "O", "ωB97M-V_charge_e": 0.427, "B3LYP-D4_bond_length_Å": 0.975}, "ωB97M-V_most_negative_donor's_charge_e": -0.43, "ωB97M-V_levels_eV": {"highest filled": -11.226, "lowest empty": 1.436}, "ωB97M-V_dipole_D": 2.77, "ωB97M-V_SMD_solvation_energy_kJ_per_mol": -37.8, "B3LYP-D4_zero_point_energy_kJ_per_mol": 68.7, "symmetry_number": 2, "searched": {"relaxations by the learned potential": 88, "constitutions ranked by DFT": 1, "forms that DFT began to relax": 1}, "its_clusters_with_outer_waters": [{"hydrogen_bonds_given_to_the_outer_waters": 2, "hydrogen_bonds_taken_from_them": 3, "ωB97M-V_charge_on_them_e": 0.06, "ωB97M-V_chemical_potential_less_that_with_no_outer_waters_kJ_per_mol": 17.4}, {"hydrogen_bonds_given_to_the_outer_waters": 2, "hydrogen_bonds_taken_from_them": 3, "ωB97M-V_charge_on_them_e": 0.05, "ωB97M-V_chemical_potential_less_that_with_no_outer_waters_kJ_per_mol": 14.0}, {"hydrogen_bonds_given_to_the_outer_waters": 2, "hydrogen_bonds_taken_from_them": 3, "ωB97M-V_charge_on_them_e": 0.04, "ωB97M-V_chemical_potential_less_that_with_no_outer_waters_kJ_per_mol": 11.1}]}, {"species": "[Ru(HO₂)(OH)₃(H₂O)₂]", "spin": "triplet", "spins_tried": ["triplet", "singlet"], "ωB97M-V_⟨S²⟩": 2.01, "coordination_number": 6, "shape": "octahedral", "opposite_each_other": ["H₂O and O of HO₂", "H₂O and OH", "OH and OH"], "bonds_to_the_centre": [{"donor": "O of HO₂", "B3LYP-D4_lengths_Å": [1.92], "ωB97M-V_bond_orders": [0.7]}, {"donor": "OH", "B3LYP-D4_lengths_Å": [1.938, 1.948, 1.949], "ωB97M-V_bond_orders": [0.7, 0.63, 0.65]}, {"donor": "H₂O", "B3LYP-D4_lengths_Å": [2.163, 2.167], "ωB97M-V_bond_orders": [0.24, 0.24]}], "ωB97M-V_charges_e": {"Ru": 1.63, "HO₂": -0.45, "OH, on average": -0.5, "H₂O, on average": 0.16}, "ωB97M-V_spin_on_the_centre": 1.6, "the_ligands'_movable_protons_are_on": {"O": 1}, "most_positive_proton": {"on": "O", "ωB97M-V_charge_e": 0.442, "B3LYP-D4_bond_length_Å": 0.973}, "ωB97M-V_levels_eV": {"highest filled": -9.569, "lowest empty": -0.766}, "ωB97M-V_dipole_D": 8.62, "ωB97M-V_SMD_solvation_energy_kJ_per_mol": -163.9, "B3LYP-D4_zero_point_energy_kJ_per_mol": 281.4, "symmetry_number": 1, "searched": {"relaxations by the learned potential": 264, "constitutions ranked by DFT": 47, "forms that DFT began to relax": 12}, "other_forms": [{"form": "[Ru(HO₂)(OH)₃(H₂O)]", "spin": "singlet", "shape": "trigonal bipyramidal", "donors": {"O of HO₂": 1, "OH": 3, "H₂O": 1}, "the_ligands'_movable_protons_are_on": {"O": 1}, "free_energy_above_it_with_no_outer_waters_kJ_per_mol": {"ωB97M-V": -1.6, "PBE0-D3(BJ)": -2.2, "r²SCAN-D4": 5.8, "LC-ωPBE-D3(BJ)": 6.6}}, {"form": "[Ru(HO₂)(OH)₃(H₂O)₂]", "spin": "singlet", "shape": "octahedral", "donors": {"O of HO₂": 1, "H₂O": 2, "OH": 3}, "the_ligands'_movable_protons_are_on": {"O": 1}, "free_energy_above_it_with_no_outer_waters_kJ_per_mol": {"ωB97M-V": 15.5, "PBE0-D3(BJ)": 18.7, "r²SCAN-D4": 14.3, "LC-ωPBE-D3(BJ)": 28.6}}], "B3LYP-D4_harmonic_wavenumbers_cm⁻¹": "58 105 127 157 166 174 181 204 208 227 237 238 252 271 320 330 344 360 378 523 533 546 565 613 635 712 750 797 823 873 965 1310 1568 1591 3625 3703 3723 3749 3762 3766 3774 3796", "B3LYP-D4_atoms_Å": "Ru 0.000 0.000 0.000; O -1.286 0.704 -1.240; O -0.735 0.982 -2.548; O -0.324 -1.826 -0.596; O 0.625 1.753 0.580; O 1.333 -0.893 1.450; O -1.361 0.007 1.380; O 1.604 0.102 -1.453; H -0.663 1.955 -2.541; H -1.000 -1.867 -1.292; H 1.418 2.025 0.089; H 1.879 -1.616 1.095; H 0.864 -1.271 2.214; H -2.191 0.377 1.039; H 2.054 -0.747 -1.607; H 1.160 0.338 -2.293", "forms_compared_with_outer_waters": {"about": "Each is from its own search, and as DFT left it. Their free energies are by ωB97M-V and the learned potential's vibrations, and are unsure by about 10 kJ/mol. ", "forms": [{"form": "[Ru(HO₂)(OH)₃(H₂O)₂]", "spin": "triplet", "shape": "octahedral", "donors": {"O of HO₂": 1, "OH": 3, "H₂O": 2}, "the_ligands'_movable_protons_are_on": {"O": 1}, "free_energy_kJ_per_mol": 0}, {"form": "[Ru(HO₂)(OH)₃(H₂O)]", "spin": "singlet", "shape": "trigonal bipyramidal", "donors": {"O of HO₂": 1, "OH": 3, "H₂O": 1}, "the_ligands'_movable_protons_are_on": {"O": 1}, "free_energy_kJ_per_mol": 21}]}, "its_clusters_with_outer_waters": [{"hydrogen_bonds_given_to_the_outer_waters": 6, "hydrogen_bonds_taken_from_them": 6, "ωB97M-V_charge_on_them_e": 0.08, "B3LYP-D4_bonds_to_the_centre_Å": {"O of HO₂": [1.917], "OH": [1.941, 1.957, 2.001], "H₂O": [2.091, 2.12]}, "ωB97M-V_chemical_potential_less_that_with_no_outer_waters_kJ_per_mol": -17.8}], "the_first_cluster's_B3LYP-D4_atoms_Å": "Ru 0.000 0.000 0.000; O -1.181 0.784 -1.290; O -0.645 0.858 -2.632; O -0.620 -1.790 -0.493; O 0.844 1.759 0.444; O 1.138 -0.896 1.507; O -1.323 0.296 1.389; O 1.554 -0.117 -1.438; H -0.645 1.851 -2.783; H -1.164 -1.756 -1.318; H 1.532 1.940 -0.216; H 2.003 -1.381 1.334; H 0.599 -1.344 2.209; H -2.041 0.904 1.106; H 2.100 -0.951 -1.546; H 1.128 0.100 -2.290; O 0.855 -3.871 -1.485; H 0.346 -3.144 -1.047; H 0.471 -3.916 -2.387; O 3.492 -1.940 1.070; H 3.984 -1.094 1.208; H 3.486 -2.095 0.099; O 4.636 0.496 1.628; H 3.868 1.017 1.978; H 4.930 0.982 0.842; O -1.874 -1.687 -2.970; H -1.318 -2.343 -3.443; H -1.483 -0.815 -3.169; O -0.912 3.704 -0.026; H -0.227 3.015 0.219; H -0.667 4.512 0.449; O -3.190 2.327 0.719; H -3.677 2.127 -0.094; H -2.440 2.899 0.429; O -1.649 -3.541 1.282; H -2.610 -3.565 1.163; H -1.319 -2.900 0.598; O -0.750 3.510 -2.750; H 0.065 3.934 -3.057; H -0.788 3.691 -1.777; O 2.444 1.812 2.621; H 1.805 1.806 1.859; H 2.598 2.748 2.816; O -0.837 -1.682 3.183; H -1.177 -2.440 2.653; H -1.200 -0.901 2.699; O 2.996 -2.317 -1.618; H 3.558 -2.458 -2.394; H 2.272 -3.008 -1.647; O -0.285 -3.737 -4.061; H 0.338 -3.513 -4.771; H -0.793 -4.490 -4.403"}], "run_times": ["a search by a learned potential (OrbMol-v2, with a cheap continuum), with single points by B3LYP-D4 in C-PCM water in PySCF, 4 runs (3 to 18 atoms): 18 to 158 s each on 8 vCPUs (AMD EPYC, Intel Xeon).", "relaxation of the likeliest forms by B3LYP-D4 in C-PCM water, in PySCF, 5 runs (15 to 16 atoms): 127 to 1,032 s each on 8 vCPUs (AMD EPYC, Intel Xeon).", "a search by a learned potential (OrbMol-v2, with a cheap continuum), with single points and forces by B3LYP-D4 in C-PCM water in PySCF, 5 runs (15 to 19 atoms): 123 to 787 s each on 8 vCPUs (AMD EPYC, Intel Xeon).", "relaxation of the likeliest forms by B3LYP-D4 in C-PCM water, in PySCF, 3 runs (3 to 12 atoms): 17 to 244 s each on 4 vCPUs (AMD EPYC, Intel Xeon).", "vibrations by B3LYP-D4 in C-PCM water, in PySCF, 3 runs (3 to 12 atoms): 5 to 330 s each on 4 vCPUs (AMD EPYC).", "def2-TZVPD single points in PySCF, in four functionals in SMD water, and in ωB97M-V also in C-PCM and a vacuum, 18 runs (3 to 16 atoms): 11 to 592 s each on 4 vCPUs (AMD EPYC, Intel Xeon).", "vibrations by B3LYP-D4 in C-PCM water, in PySCF, 5 runs (13 to 16 atoms): 111 to 344 s each on 16 vCPUs (AMD EPYC, Intel Xeon).", "a search of outer waters by a learned potential (OrbMol-v2, with a cheap continuum), 9 runs (40 to 52 atoms): 419 to 1,025 s each on 32 vCPUs (AMD EPYC, Intel Xeon).", "relaxation with outer waters by B3LYP-D4 in C-PCM water, in PySCF, 9 runs (40 to 52 atoms): 251 to 1,527 s each on 16 vCPUs (AMD EPYC, Intel Xeon).", "def2-TZVPD single points in PySCF, in three functionals in SMD water, 6 runs (48 to 52 atoms): 1,107 to 1,594 s each on 16 vCPUs (AMD EPYC, Intel Xeon).", "vibrations with outer waters by B3LYP-D4 in C-PCM water, in PySCF, 12 runs (40 to 52 atoms): 796 to 2,211 s each on 32 vCPUs (AMD EPYC, Intel Xeon).", "def2-TZVPD single points in PySCF, in three functionals in SMD water, 3 runs (40 atoms): 822 to 1,223 s each on 8 vCPUs (AMD EPYC)."]}